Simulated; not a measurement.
{"subject": "A step of wet etching: the Hf–O bond of Hf(OH)F₂–OHf(OH)₃, attacked in water by F⁻, with 3 further water molecules", "context": "The cluster is a free molecule that stands for one site of HfO₂, with no lattice to hold it. A metal starts with at most four neighbours here, fewer than it has in many solids, and so may react far more easily than its film. Its levels include its uptake of water, which is taken to be fast, so they aren't like for like with a nonmetal's. It can take up only the case's own few waters, which it shares with any second metal, so it may still have too few. The etchant is met in ammonium fluoride and buffered HF. Clusters and etchants are crossed systematically, so this needn't be a workable etch, and one step's rate isn't a film's etch rate.", "cluster_smiles": "[OH][Hf]([OH])([OH])[O:2][Hf:1]([OH])([F])[F]", "etchant_smiles": "[F-:3]", "numbered_atoms": "1 is the centre, 2 leaves it, and 3 or an atom like it attacks. Protons on N, O, S and halogens are free to move, so the names are of the starting forms.", "total_charge": -1, "method": {"search": "A learned potential (OrbMol-v2), with a correction for the solvent that we fitted to DFT, searched at random for the complexes, intermediates and saddles, with protons passing directly or by way of the other molecules. It kept only paths on which the named etchant breaks the named bond, though a water may bind the centre too, and which leave the cluster's other bonds whole. So an attack by another of the molecules, on another bond or on a capping group may be faster. It also left out structures with a further bridge to a metal, which can be much lower. Most of that search ran on a quicker network that we taught to copy the potential, which then refined the lowest. A second search tried more of the waters on each metal, and other ways of sharing them and their protons, at the minima and saddles of the likelier paths, and a third did so again at those that then seemed to decide the barrier. DFT converged those that seemed clearly lower, and ωB97M-V chose among them. B3LYP-D4 binds each of a metal's ligands about 10 kJ/mol more weakly than ωB97M-V. That, and its liking for H₃O⁺, were then allowed for in choosing those forms, the paths and the side wells. All structures are closed shells, so no path by way of radicals, or of the solid's own electrons and holes, was searched.", "structures_and_vibrations": "B3LYP-D4 in PySCF, in a C-PCM continuum of water with SMD's radii (but at least 2 Å for metals), then converged the lowest candidates, followed each saddle downhill to both its ends by relaxations in short steps, and gave the vibrations, by differences of its forces. Its basis is def2-SVP on H to F, and def2-TZVP on heavier atoms without the main groups' f functions, with diffuse functions on N, chalcogens and halogens. Every structure, vibration and energy here is from DFT or beyond. ", "energies": "Final energies are single points by PySCF, in the def2-TZVPD basis with density fitting, in SMD's continuum of water at 25 °C, with SMD18's radii for Br and I and at least 2 Å for each metal. Elements past Kr have def2's scalar-relativistic core potentials, and there is no other relativity, no spin–orbit coupling and no counterpoise correction. The second continuum is C-PCM, with 1.2 times the van der Waals radii (1.32 Å for H, and at least 2.4 Å for metals) and no surface tensions. The values in a vacuum are on the same structures. There most ions with two or more negative charges don't bind their last electrons, which only the basis holds in. CCSD(T) is a composite estimate of its basis limit in a vacuum, with ωB97M-V's solvation energy added: Hartree–Fock in quadruple zeta, MP2's correlation extrapolated from triple and quadruple zeta (both by PySCF), and Psi4's DLPNO-CCSD(T) less its local MP2 in triple zeta, with its normal cut-offs, but for a tight one on pairs and looser ones on triples. The bases are jun-cc-pV(n+d)Z for H, B to F and Al to Cl, cc-pwCVnZ for the d block, and aug-cc-pwCVnZ less its highest diffuse shell for the heavier p block, with core potentials from Cu on. The d block's outer cores and the heavier p block's d shells are correlated, and other cores are frozen. On 14 small reactions of ours, the local approximation was 0.014 eV (0.6% of their mean size) from canonical CCSD(T) on average, and at most 0.04 eV (3%), and bound every complex a little too weakly.", "charges_and_bond_orders": "Charges, Wiberg's bond orders (both in intrinsic atomic orbitals) and frontier levels are ωB97M-V's in SMD. Atoms are numbered by their lines in that point's own structure, and angles are in degrees.", "free_energies": "A free energy adds to each method's energy the zero-point and thermal terms of a rigid rotor and harmonic oscillator, with Grimme's free-rotor entropy for soft modes, at 1 mol/L. Each state is the lowest arrangement that was found for it, with no symmetry number or entropy of conformers, so values are for one bond. Changes of conformer and of hydrogen bonds, the moves of protons away from an intermediate's centre or within the reactants' and products' complexes, and a metal's uptake of water are all taken to be fast.", "barriers_and_rates": "The barrier is the largest rise in free energy along the path, from the separate reactants, their complex, or any intermediate that is reached before that rise's top. B3LYP-D4, with estimated thermal terms, judges which minima off the path are so reached. But where such a minimum seemed deep enough to raise the barrier, and its way in lay within about 30 kJ/mol of that top, ωB97M-V at 25 °C settles it for all methods. Every method's barrier is along the path that is lowest by ωB97M-V, which needn't be its own lowest. Rates are Eyring's, with no tunnelling or recrossing. The continuum is that of pure water at 25 °C at every temperature, which is a rough stand-in for a hot or concentrated bath, and its own entropy is counted in the energy. Bringing molecules together costs a gas's entropy here, so a barrier from the separate reactants probably grows too fast with temperature, by roughly 15 kJ/mol in 100 K, and these rates give no reliable activation energy."}, "known_errors": "These calculations missed their check against measurements, in every method. On 31 measured rates of molecules in water, ωB97M-V's barriers are 13 kJ/mol (17%) off on average, which is over a hundredfold in rate. It orders 49 of 53 clearly different pairs of molecules' rates rightly, but its differences are about as far off as the measured ones are large. Against 19 etch rates of Si, Ge and their compounds, each taken as one site's barrier, it's 27 kJ/mol (30%) off, and orders only 16 of 21 clear pairs rightly, so it doesn't predict selectivities. Its 22 activation energies are 30 kJ/mol (51%) too low on average. No molecule tested an oxidation, fluoride's attack on Si, or any bond of Si or Ge but Si–O, and nothing tested HfO₂, ZrO₂, a low-k film or any III–V compound but AlN. For metals, ωB97M-V's barriers are 15 kJ/mol (29%) too low on average for eight exchanges on dissolved Al and Ga. Against nine etch rates of metals' oxides they are 44 (54%) too low, and order only 8 of 14 clear pairs rightly. In our own tests, three new searches in place of the one, with an earlier and less thorough way of following them up, moved 102 barriers by 4 kJ/mol (6%) on average, 13 of them by over 10, and by at most 26. Converging and vibrating the structures again in a triple-zeta basis on every atom moved 21 smaller cases' barriers by 1.2 kJ/mol (1.4%) on average, and by at most 4. The forces leave out the grid's response. Adding it, on a finer grid, moved 34 structures' free energies by 0.3 kJ/mol on average (0.4% of a typical barrier), and by at most 3.", "separate_reactants": {"about": "The zero of every level is the cluster alone at 1 mol/L, and the etchant together with its waters at 1 mol/L, each in the continuum. Its metal has taken up no more water there, so the other levels include any that it then binds.", "cluster": {"centre": "Hf6", "centre's_charge": 1.98, "centre's_neighbours": [{"atoms": "Hf6–O5", "group": "O(Hf), which leaves", "length_ang": 1.943, "bond_order": 0.97, "charge": -0.85, "hydrogen_bonds_accepted": 0}, {"atoms": "Hf6–O7", "group": "OH", "length_ang": 1.971, "bond_order": 0.9, "charge": -0.88, "hydrogen_bonds_accepted": 0, "angle_from_the_leaving_atom": 102}, {"atoms": "Hf6–F8", "group": "F", "length_ang": 1.971, "bond_order": 0.71, "charge": -0.57, "hydrogen_bonds_accepted": 0, "angle_from_the_leaving_atom": 109}, {"atoms": "Hf6–F9", "group": "F", "length_ang": 1.972, "bond_order": 0.71, "charge": -0.57, "hydrogen_bonds_accepted": 0, "angle_from_the_leaving_atom": 110}], "highest_filled_eV": -11.119, "lowest_empty_eV": 0.502, "imaginary_modes_counted_as_real_per_cm": ["1i"]}, "etchant_with_its_waters": {"molecules": "F⁻ + 3 H₂O", "highest_filled_eV": -11.043, "imaginary_modes_counted_as_real_per_cm": ["44i"]}}, "mechanism": "binding first: the metal takes a new group, beside its waters or in place of one, and the bond breaks afterwards", "lowest_path_found": [{"point": "the reactants' complex", "molecules": "Hf₂H₁₀O₈F₂ + F⁻", "free_energy_at_25_C_kJ_per_mol": {"ωB97M-V": -87.6, "PBE0-D3(BJ)": -65.1, "r²SCAN-D4": -83.9, "LC-ωPBE-D3(BJ)": -82.0, "ωB97M-V in C-PCM": -151.0}, "energy_without_thermal_terms_by_ωB97M-V_kJ_per_mol": -172.9, "centre": "Hf6", "centre's_charge": 1.82, "centre's_neighbours": [{"atoms": "Hf6–O5", "group": "OH(Hf), which leaves", "length_ang": 2.149, "bond_order": 0.49, "charge": -0.82, "hydrogen_bonds_accepted": 0}, {"atoms": "Hf6–O7", "group": "OH", "length_ang": 1.993, "bond_order": 0.88, "charge": -0.86, "hydrogen_bonds_accepted": 0, "angle_from_the_leaving_atom": 94}, {"atoms": "Hf6–F8", "group": "F", "length_ang": 2.003, "bond_order": 0.66, "charge": -0.59, "hydrogen_bonds_accepted": 0, "angle_from_the_leaving_atom": 166}, {"atoms": "Hf6–F9", "group": "F", "length_ang": 1.993, "bond_order": 0.69, "charge": -0.58, "hydrogen_bonds_accepted": 0, "angle_from_the_leaving_atom": 92}, {"atoms": "Hf6–O12", "group": "OH₂", "length_ang": 2.252, "bond_order": 0.38, "charge": -0.76, "hydrogen_bonds_accepted": 0, "angle_from_the_leaving_atom": 83}, {"atoms": "Hf6–O13", "group": "OH₂", "length_ang": 2.233, "bond_order": 0.39, "charge": -0.77, "hydrogen_bonds_accepted": 0, "angle_from_the_leaving_atom": 86}]}, {"point": "saddle 1", "what": "Between the two ends of its descents, Hf6–F10 forms.", "unstable_mode_per_cm": "88i", "that_mode_mostly_changes": ["Hf6–F10"], "free_energy_at_25_C_kJ_per_mol": {"ωB97M-V": -75.8, "PBE0-D3(BJ)": -51.7, "r²SCAN-D4": -71.6, "LC-ωPBE-D3(BJ)": -70.8, "ωB97M-V in C-PCM": -136.2}, "energy_without_thermal_terms_by_ωB97M-V_kJ_per_mol": -143.7, "centre": "Hf6", "centre's_charge": 1.87, "centre's_neighbours": [{"atoms": "Hf6–O5", "group": "OH(Hf), which leaves", "length_ang": 2.143, "bond_order": 0.51, "charge": -0.82, "hydrogen_bonds_accepted": 0}, {"atoms": "Hf6–O7", "group": "OH", "length_ang": 1.976, "bond_order": 0.91, "charge": -0.85, "hydrogen_bonds_accepted": 0, "angle_from_the_leaving_atom": 96}, {"atoms": "Hf6–F8", "group": "F", "length_ang": 1.997, "bond_order": 0.66, "charge": -0.6, "hydrogen_bonds_accepted": 0, "angle_from_the_leaving_atom": 89}, {"atoms": "Hf6–F9", "group": "F", "length_ang": 2.011, "bond_order": 0.65, "charge": -0.6, "hydrogen_bonds_accepted": 0, "angle_from_the_leaving_atom": 165}, {"atoms": "Hf6–F10", "group": "FH", "length_ang": 3.372, "bond_order": 0.04, "charge": -0.67, "hydrogen_bonds_accepted": 0, "angle_from_the_leaving_atom": 90}, {"atoms": "Hf6–O13", "group": "OH", "length_ang": 2.055, "bond_order": 0.68, "charge": -0.86, "hydrogen_bonds_accepted": 1, "angle_from_the_leaving_atom": 85}]}, {"point": "intermediate 1", "what": "an intermediate with the bond whole, and a new group other than water on the metal", "molecules": "Hf₂H₁₀O₈F₃⁻", "free_energy_at_25_C_kJ_per_mol": {"ωB97M-V": -163.8, "PBE0-D3(BJ)": -130.7, "r²SCAN-D4": -154.3, "LC-ωPBE-D3(BJ)": -156.0, "ωB97M-V in C-PCM": -237.1}, "energy_without_thermal_terms_by_ωB97M-V_kJ_per_mol": -240.6, "centre": "Hf6", "centre's_charge": 1.81, "centre's_neighbours": [{"atoms": "Hf6–O5", "group": "OH(Hf), which leaves", "length_ang": 2.187, "bond_order": 0.46, "charge": -0.83, "hydrogen_bonds_accepted": 0}, {"atoms": "Hf6–O7", "group": "OH", "length_ang": 2.107, "bond_order": 0.59, "charge": -0.88, "hydrogen_bonds_accepted": 1, "angle_from_the_leaving_atom": 88}, {"atoms": "Hf6–F8", "group": "F", "length_ang": 2.03, "bond_order": 0.61, "charge": -0.62, "hydrogen_bonds_accepted": 0, "angle_from_the_leaving_atom": 87}, {"atoms": "Hf6–F9", "group": "F", "length_ang": 2.014, "bond_order": 0.64, "charge": -0.6, "hydrogen_bonds_accepted": 0, "angle_from_the_leaving_atom": 177}, {"atoms": "Hf6–F10", "group": "F", "length_ang": 2.03, "bond_order": 0.61, "charge": -0.62, "hydrogen_bonds_accepted": 0, "angle_from_the_leaving_atom": 90}, {"atoms": "Hf6–O13", "group": "OH", "length_ang": 2.095, "bond_order": 0.61, "charge": -0.87, "hydrogen_bonds_accepted": 1, "angle_from_the_leaving_atom": 86}], "imaginary_modes_counted_as_real_per_cm": ["31i"]}, {"point": "saddle 2", "what": "Between the two ends of its descents, Hf6–O5 breaks.", "unstable_mode_per_cm": "66i", "that_mode_mostly_changes": ["O5–Hf6"], "free_energy_at_25_C_kJ_per_mol": {"ωB97M-V": -91.9, "PBE0-D3(BJ)": -63.7, "r²SCAN-D4": -86.2, "LC-ωPBE-D3(BJ)": -81.0, "ωB97M-V in C-PCM": -150.2}, "energy_without_thermal_terms_by_ωB97M-V_kJ_per_mol": -173.4, "centre": "Hf6", "centre's_charge": 1.88, "centre's_neighbours": [{"atoms": "Hf6–O5", "group": "OH(Hf), which leaves", "length_ang": 3.331, "bond_order": 0.05, "charge": -0.9, "hydrogen_bonds_accepted": 0}, {"atoms": "Hf6–O7", "group": "OH", "length_ang": 2.052, "bond_order": 0.68, "charge": -0.86, "hydrogen_bonds_accepted": 1, "angle_from_the_leaving_atom": 76}, {"atoms": "Hf6–F8", "group": "F", "length_ang": 2.013, "bond_order": 0.61, "charge": -0.6, "hydrogen_bonds_accepted": 1, "angle_from_the_leaving_atom": 59}, {"atoms": "Hf6–F9", "group": "F", "length_ang": 2.0, "bond_order": 0.66, "charge": -0.6, "hydrogen_bonds_accepted": 0, "angle_from_the_leaving_atom": 87}, {"atoms": "Hf6–F10", "group": "F", "length_ang": 2.042, "bond_order": 0.56, "charge": -0.58, "hydrogen_bonds_accepted": 1, "angle_from_the_leaving_atom": 79}, {"atoms": "Hf6–O13", "group": "OH", "length_ang": 1.983, "bond_order": 0.89, "charge": -0.86, "hydrogen_bonds_accepted": 0, "angle_from_the_leaving_atom": 170}]}, {"point": "the products' complex", "molecules": "HfH₄O₃F₃⁻ + HfH₆O₅", "free_energy_at_25_C_kJ_per_mol": {"ωB97M-V": -112.6, "PBE0-D3(BJ)": -88.8, "r²SCAN-D4": -108.9, "LC-ωPBE-D3(BJ)": -104.8, "ωB97M-V in C-PCM": -173.2}, "energy_without_thermal_terms_by_ωB97M-V_kJ_per_mol": -188.4, "centre": "Hf6", "centre's_charge": 1.8, "centre's_neighbours": [{"atoms": "Hf6–O5", "group": "OH(Hf), which leaves", "length_ang": 4.344, "bond_order": 0, "charge": -0.9, "hydrogen_bonds_accepted": 0}, {"atoms": "Hf6–O7", "group": "OH", "length_ang": 2.021, "bond_order": 0.81, "charge": -0.89, "hydrogen_bonds_accepted": 0}, {"atoms": "Hf6–F8", "group": "F", "length_ang": 2.016, "bond_order": 0.62, "charge": -0.62, "hydrogen_bonds_accepted": 0}, {"atoms": "Hf6–F9", "group": "F", "length_ang": 2.04, "bond_order": 0.57, "charge": -0.59, "hydrogen_bonds_accepted": 1}, {"atoms": "Hf6–F10", "group": "F", "length_ang": 2.026, "bond_order": 0.61, "charge": -0.62, "hydrogen_bonds_accepted": 0}, {"atoms": "Hf6–O12", "group": "OH₂", "length_ang": 2.299, "bond_order": 0.33, "charge": -0.72, "hydrogen_bonds_accepted": 0}, {"atoms": "Hf6–O13", "group": "OH", "length_ang": 2.094, "bond_order": 0.61, "charge": -0.86, "hydrogen_bonds_accepted": 1}]}], "barrier": {"at_25_C_kJ_per_mol": {"ωB97M-V": 71.9, "PBE0-D3(BJ)": 67.0, "r²SCAN-D4": 68.1, "LC-ωPBE-D3(BJ)": 75.0, "ωB97M-V in C-PCM": 86.9}, "range_over_the_methods_kJ_per_mol": 19.9, "that_range_as_percent_of_ωB97M-V's_barrier": 28, "by_ωB97M-V_it_runs": "from intermediate 1 to saddle 2", "its_parts_by_ωB97M-V_kJ_per_mol": {"energy_in_a_vacuum": 60.6, "the_continuum": 6.6, "zero_point_energy": 2.6, "thermal_enthalpy": -2.0, "minus_T_times_entropy": 4.0}, "the_same_rise_by_the_structures'_B3LYP-D4_kJ_per_mol": 67.1}, "rates": [{"celsius": 25, "barrier_by_ωB97M-V_kJ_per_mol": 71.9, "log10_of_the_rate_per_second_with_1_mol_per_L_of_etchant": {"ωB97M-V": 0.2, "PBE0-D3(BJ)": 1.1, "r²SCAN-D4": 0.9, "LC-ωPBE-D3(BJ)": -0.3, "ωB97M-V in C-PCM": -2.4}}, {"celsius": 80, "barrier_by_ωB97M-V_kJ_per_mol": 72.4, "log10_of_the_rate_per_second_with_1_mol_per_L_of_etchant": {"ωB97M-V": 2.2, "PBE0-D3(BJ)": 2.9, "r²SCAN-D4": 2.7, "LC-ωPBE-D3(BJ)": 1.7, "ωB97M-V in C-PCM": -0.1}}], "other_minima": [{"point": "intermediate 2", "what": "an intermediate with the bond whole, and a new group other than water on the metal", "molecules": "Hf₂H₁₀O₈F₃⁻", "free_energy_at_25_C_kJ_per_mol": {"ωB97M-V": -141.7, "PBE0-D3(BJ)": -110.3, "r²SCAN-D4": -135.4, "LC-ωPBE-D3(BJ)": -130.9, "ωB97M-V in C-PCM": -213.7}, "energy_without_thermal_terms_by_ωB97M-V_kJ_per_mol": -228.3, "centre": "Hf6", "centre's_charge": 1.77, "centre's_neighbours": [{"atoms": "Hf6–O5", "group": "O(Hf), which leaves", "length_ang": 2.011, "bond_order": 0.8, "charge": -0.87, "hydrogen_bonds_accepted": 0}, {"atoms": "Hf6–O7", "group": "OH", "length_ang": 2.105, "bond_order": 0.6, "charge": -0.88, "hydrogen_bonds_accepted": 1, "angle_from_the_leaving_atom": 89}, {"atoms": "Hf6–F8", "group": "F", "length_ang": 2.052, "bond_order": 0.56, "charge": -0.65, "hydrogen_bonds_accepted": 0, "angle_from_the_leaving_atom": 166}, {"atoms": "Hf6–F9", "group": "F", "length_ang": 2.009, "bond_order": 0.65, "charge": -0.6, "hydrogen_bonds_accepted": 0, "angle_from_the_leaving_atom": 99}, {"atoms": "Hf6–F10", "group": "F", "length_ang": 2.036, "bond_order": 0.6, "charge": -0.63, "hydrogen_bonds_accepted": 0, "angle_from_the_leaving_atom": 95}, {"atoms": "Hf6–O13", "group": "OH₂", "length_ang": 2.275, "bond_order": 0.35, "charge": -0.74, "hydrogen_bonds_accepted": 0, "angle_from_the_leaving_atom": 85}], "imaginary_modes_counted_as_real_per_cm": ["75i"]}], "ways_into_side_wells": [{"from": "intermediate 1", "to": "intermediate 2", "point": "saddle 3", "what": "Between the two ends of its descents, H23 moves from O5 to O13.", "unstable_mode_per_cm": "1274i", "that_mode_mostly_changes": ["O13–H23", "O5–H23"], "free_energy_at_25_C_kJ_per_mol": {"ωB97M-V": -102.3, "PBE0-D3(BJ)": -77.2, "r²SCAN-D4": -103.1, "LC-ωPBE-D3(BJ)": -96.9, "ωB97M-V in C-PCM": -180.4}, "energy_without_thermal_terms_by_ωB97M-V_kJ_per_mol": -177.7, "centre": "Hf6", "centre's_charge": 1.8, "centre's_neighbours": [{"atoms": "Hf6–O5", "group": "OH(Hf), which leaves", "length_ang": 2.048, "bond_order": 0.69, "charge": -0.89, "hydrogen_bonds_accepted": 0}, {"atoms": "Hf6–O7", "group": "OH", "length_ang": 2.098, "bond_order": 0.61, "charge": -0.88, "hydrogen_bonds_accepted": 1, "angle_from_the_leaving_atom": 88}, {"atoms": "Hf6–F8", "group": "F", "length_ang": 2.0, "bond_order": 0.67, "charge": -0.59, "hydrogen_bonds_accepted": 0, "angle_from_the_leaving_atom": 98}, {"atoms": "Hf6–F9", "group": "F", "length_ang": 2.032, "bond_order": 0.6, "charge": -0.62, "hydrogen_bonds_accepted": 0, "angle_from_the_leaving_atom": 94}, {"atoms": "Hf6–F10", "group": "F", "length_ang": 2.034, "bond_order": 0.6, "charge": -0.63, "hydrogen_bonds_accepted": 0, "angle_from_the_leaving_atom": 166}, {"atoms": "Hf6–O12", "group": "OH₂", "length_ang": 2.272, "bond_order": 0.35, "charge": -0.73, "hydrogen_bonds_accepted": 0, "angle_from_the_leaving_atom": 84}], "other_changing_bonds": [{"atoms": "O5–H23", "length_ang": 1.211, "bond_order": 0.4}, {"atoms": "O13–H23", "length_ang": 1.23, "bond_order": 0.4}]}], "net_reaction": {"about": "That bond's reaction with the neutral reagent, between separate molecules in the continuum with no explicit water, each at 1 mol/L but for water, which is pure. Against eight measured equilibria, ωB97M-V's net reactions are 28 kJ/mol (109%) too favourable for the four in which HF replaces a borate's OH, and 6 (47%) off on average for the rest. Against the NBS tables (Wagman et al., J. Phys. Chem. Ref. Data 11, Suppl. 2, 1982), ωB97M-V in SMD hydrates a lone HF 14 kJ/mol (43%) too weakly, and a water 4 kJ/mol (16%) too strongly, which by itself makes the side with HF too high.", "smiles": "F + [OH][Hf]([OH])([OH])[O][Hf]([OH])([F])[F] >> [OH][Hf]([F])([F])[F] + [OH][Hf]([OH])([OH])[OH]", "free_energy_at_25_C_kJ_per_mol": {"ωB97M-V": -42.6, "PBE0-D3(BJ)": -39.4, "r²SCAN-D4": -42.6, "LC-ωPBE-D3(BJ)": -45.9, "CCSD(T)": -34.7, "ωB97M-V in C-PCM": -39.4}, "energy_without_thermal_terms_by_ωB97M-V_kJ_per_mol": -19.2}, "other_saddles_or_held_points": {"about": "These are the structures' own B3LYP-D4 energies, with no thermal terms, above the reactants' complex. None is on the paths above.", "list": [{"between": ["the products' complex", "an intermediate with the bond whole, and a new group other than water on the metal"], "is_a_saddle": true, "energy_kJ_per_mol": 19.4, "changing_bonds_ang": ["O–Hf 3.08"]}, {"between": ["intermediate 1", "an intermediate with the bond whole, and a new group other than water on the metal"], "is_a_saddle": true, "energy_kJ_per_mol": 29.9, "changing_bonds_ang": ["O–H 1.30", "O–H 1.45", "O–H 1.06", "O–H 1.15"]}, {"between": ["the reactants' complex", "intermediate 2"], "is_a_saddle": true, "energy_kJ_per_mol": 32.2, "changing_bonds_ang": ["Hf–F 2.79"]}]}, "starts_in_the_search": 10658, "series": ["M(OH)F₂–OM(OH)₃, in which what changes is the element M", "Hf(OH)F₂–OHf(OH)₃ with each etchant"], "structures_ang": {"the separate cluster": ["O 1.683 0.067 -0.685", "Hf -0.242 -0.059 -1.223", "O -0.786 1.502 -2.319", "O -0.652 -1.761 -2.159", "O -1.192 -0.038 0.526", "Hf -0.588 0.004 2.372", "O 1.368 0.144 2.162", "F -1.040 -1.706 3.243", "F -1.284 1.608 3.284", "H 2.404 -0.442 -1.083", "H -0.493 2.421 -2.253", "H -0.869 -1.860 -3.098", "H 1.692 0.121 1.233"], "the reactants' complex": ["O 0.891 -1.095 1.797", "Hf -0.855 -1.498 0.791", "O -0.879 -1.390 -1.261", "O -0.707 -3.457 0.889", "O -0.964 0.697 0.674", "Hf 0.234 2.215 -0.263", "O -1.311 3.020 -1.231", "F 1.691 3.282 -1.129", "F 0.152 3.382 1.350", "F 2.916 0.034 -1.514", "O -2.618 -1.318 1.771", "O 1.937 1.010 0.584", "O 0.551 0.733 -1.904", "H 1.492 -1.825 2.004", "H -0.734 -2.197 -1.775", "H -0.630 -4.413 0.933", "H -1.834 2.771 -2.004", "H -1.838 1.024 0.938", "H -3.087 -2.113 2.061", "H 1.618 0.221 1.116", "H 2.464 0.605 -0.190", "H 1.520 0.405 -1.876", "H -0.010 -0.090 -1.762"], "saddle 1": ["O 1.522 0.354 1.172", "Hf -0.536 0.992 1.400", "O -0.796 -0.007 3.138", "O -2.471 1.558 1.124", "O -0.938 -0.809 0.174", "Hf 0.144 -1.869 -1.342", "O -1.341 -3.064 -1.867", "F 1.192 -2.769 0.101", "F 1.518 -2.510 -2.663", "F 2.880 -0.002 -0.709", "O 0.047 2.767 2.208", "O -0.093 1.858 -0.673", "O 0.104 -0.087 -2.363", "H 2.229 0.173 0.183", "H -0.982 -0.954 3.188", "H -2.855 1.906 0.308", "H -1.957 -2.910 -2.597", "H -1.885 -1.017 0.172", "H 0.972 2.967 2.408", "H 0.016 1.150 -1.395", "H 0.680 2.440 -0.734", "H 1.847 -0.225 1.876", "H 0.704 0.058 -3.108"], "intermediate 1": ["O 1.511 0.840 0.705", "Hf -0.141 1.672 -0.599", "O -0.534 3.093 0.772", "O -1.731 2.145 -1.748", "O -1.212 0.043 0.381", "Hf -0.857 -1.997 1.085", "O 0.955 -1.325 1.923", "F -2.657 -2.464 0.272", "F -0.570 -3.906 1.657", "F -1.778 -1.564 2.842", "O 1.336 2.640 -1.597", "O 0.399 -0.075 -1.954", "O 0.152 -2.301 -0.726", "H 1.345 -0.036 1.222", "H 0.035 3.376 1.500", "H -2.066 1.649 -2.506", "H 1.018 -1.191 2.879", "H -2.153 0.277 0.428", "H 2.033 2.236 -2.130", "H 0.345 -1.001 -1.513", "H 1.243 -0.029 -2.428", "H 2.397 0.786 0.318", "H 0.932 -2.870 -0.783"], "saddle 2": ["O 1.218 0.766 1.056", "Hf -1.036 0.883 1.502", "O -0.595 0.323 3.403", "O -3.050 1.013 1.761", "O -1.133 -0.980 0.661", "Hf 0.848 -1.856 -1.870", "O 2.152 -1.136 -0.458", "F -1.149 -2.073 -1.997", "F 0.931 -3.664 -1.019", "F 0.499 0.110 -2.301", "O -0.688 2.895 1.705", "O -1.150 1.475 -0.755", "O 1.762 -2.268 -3.581", "H 1.600 0.036 0.467", "H 0.313 0.207 3.715", "H -3.472 1.830 2.061", "H 2.652 -1.762 0.086", "H -1.485 -1.253 -0.198", "H -0.537 3.561 1.024", "H -0.545 0.987 -1.369", "H -1.045 2.416 -0.961", "H 1.687 1.585 0.840", "H 2.224 -3.096 -3.775"], "the products' complex": ["O -1.354 1.517 0.591", "Hf -2.355 -0.199 0.049", "O -3.688 -0.202 1.554", "O -3.778 -0.375 -1.387", "O -1.419 -1.892 0.532", "Hf 2.585 -0.226 0.263", "O 3.974 -1.290 -0.750", "F 3.727 1.434 0.338", "F 1.302 -1.812 0.208", "F 3.165 -0.730 2.138", "O -0.968 0.070 -1.722", "O 1.028 0.915 1.511", "O 1.487 0.588 -1.324", "H -1.773 2.086 1.253", "H -4.513 0.295 1.637", "H -3.572 -0.251 -2.324", "H 4.871 -0.997 -0.957", "H -0.444 -1.935 0.431", "H -1.015 -0.598 -2.422", "H 0.114 1.159 1.155", "H 0.918 0.683 2.445", "H 0.033 0.280 -1.571", "H 1.676 1.479 -1.648"], "intermediate 2": ["O 1.328 0.417 -1.133", "Hf -0.186 -1.263 -0.602", "O 1.356 -2.551 -0.950", "O -1.564 -2.759 -0.425", "O 0.080 -0.787 1.297", "Hf 0.229 0.841 2.468", "O 1.581 1.668 1.083", "F 0.108 2.712 3.300", "F 1.689 0.204 3.693", "F -1.193 0.222 3.788", "O -1.588 0.256 -0.938", "O -0.309 -1.330 -2.967", "O -1.492 1.647 1.217", "H 2.195 0.087 -1.414", "H 1.867 -2.701 -1.755", "H -2.475 -2.560 -0.168", "H 1.813 2.606 1.081", "H -1.582 1.173 0.312", "H -1.717 0.732 -1.769", "H -0.578 -0.526 -3.439", "H 0.469 -1.667 -3.440", "H 1.493 0.981 -0.291", "H -1.524 2.601 1.050"], "saddle 3": ["O 2.100 -0.643 -2.345", "Hf 1.249 0.477 -0.911", "O 2.518 2.039 -1.093", "O 0.250 1.819 0.639", "O -0.677 -0.462 -0.827", "Hf -1.994 -1.181 0.566", "O -1.837 0.664 1.552", "F -3.692 -0.682 -0.367", "F -2.056 -3.039 -0.254", "F -2.883 -1.919 2.240", "O 1.941 -0.623 0.700", "O -0.112 -1.883 1.626", "O -0.356 1.350 -2.266", "H 2.859 -0.415 -2.898", "H -0.577 1.421 1.096", "H 0.782 2.271 1.310", "H -2.126 0.812 2.462", "H -0.109 -1.888 2.595", "H 2.380 2.960 -0.836", "H 0.742 -1.416 1.321", "H 2.696 -1.215 0.572", "H -0.254 1.161 -3.211", "H -0.843 0.390 -1.672"]}, "run_times": ["search by a learned potential (OrbMol-v2) plus a model of solvation, 6 runs (10 to 23 atoms): 97 to 1,541 s each on 16 vCPUs (AMD EPYC, Intel Xeon).", "convergence of saddles, with the descents to their ends, by B3LYP-D4 in C-PCM water, in PySCF, 7 runs (23 atoms): 739 to 1,344 s each on 8 vCPUs (AMD EPYC, Intel Xeon).", "relaxation of the lowest candidates by B3LYP-D4 in C-PCM water, in PySCF, 6 runs (13 to 23 atoms): 243 to 746 s each on 8 vCPUs (AMD EPYC, Intel Xeon).", "vibrations by B3LYP-D4 in C-PCM water, in PySCF, 8 runs (13 to 23 atoms): 261 to 1,487 s each on 16 vCPUs (AMD EPYC, Intel Xeon).", "def2-TZVPD single points in PySCF, in four functionals in SMD water, and in ωB97M-V also in C-PCM and a vacuum, 11 runs (23 atoms): 527 to 867 s each on 8 vCPUs (AMD EPYC, Intel Xeon).", "relaxation of the lowest candidates by B3LYP-D4 in C-PCM water, in PySCF, 4 runs (2 to 10 atoms): 12 to 189 s each on 4 vCPUs (AMD EPYC, Intel Xeon).", "vibrations by B3LYP-D4 in C-PCM water, in PySCF, 4 runs (2 to 10 atoms): 7 to 174 s each on 4 vCPUs (AMD EPYC, Intel Xeon).", "search by a learned potential (OrbMol-v2) plus a model of solvation, 3 runs (2 to 9 atoms): 11 to 290 s each on 4 vCPUs (AMD EPYC).", "def2-TZVPD single points in PySCF, in four functionals in SMD water, and in ωB97M-V also in C-PCM and a vacuum, 5 runs (2 to 13 atoms): 11 to 472 s each on 4 vCPUs (AMD EPYC, Intel Xeon)."]}